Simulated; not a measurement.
{"formula": "HfO2", "space_group": "P2_1/c", "property": "barrier to an ion's migration", "of": {"ion": "O", "charge": -2, "mechanism": "vacancy", "path": "the easiest"}, "method": {"name": "r²SCAN in a supercell, on paths from nudged elastic bands in the learned potential PET-MAD", "program": "The DFT code, with UPET 0.3.1 and ASE 3.30 for the paths", "known_error": "For doubly charged ions in crystals without moments we have compared only four barriers with measurements, which plain r²SCAN missed by 0.1 to 0.3 eV, three of them too low."}, "notes": ["The barrier is the least energy, above the lowest form of one isolated vacancy, at which the hops that were found join into an endless path. The energy to make the vacancy, its binding to other defects, and zero-point motion are left out.", "The supercell has 72 atoms and repeats every 9.5 Å, with the crystal's lattice held. The vacancy is made by removing O²⁻, against a uniform background charge, so no polaron goes with it.", "The potential's own values come from structures that the learned potential PET-MAD relaxed and DFT didn't. The potential was trained on r²SCAN, and has no notion of charge.", "An element's sites are numbered in the order in which the structure lists them.", "Fixed settings of the search for hops, unless a run says otherwise: BFGS relaxes the defect's forms to 0.015 eV/Å or for 150 steps, whichever comes first. A band starts with 5 to 9 images between its ends, and has springs of 1 eV/Å² and the improved tangent. FIRE moves it to 0.3 eV/Å or for 25 steps, and then, with its top image climbing and looser limits for the others, to 0.04 eV/Å or for 80 steps. A band that passes a resting place is split there. A top image that hasn't settled is then moved on its own, by BFGS. A hop is given up if its ends relax to other places, if over 0.12 eV/Å is left on its top image, or if an atom jumps over 2.2 Å between images. In a larger cell BFGS relaxes each form and saddle to 0.01 eV/Å or for 110 steps, with a saddle kept from moving along its band. Any band still running 120 minutes into the search is stopped, and so is any relaxation at 180 minutes.", "Fixed settings of DFT's correction of a hop: it takes up to 10 quasi-Newton steps, which start from the potential's force constants and move no atom over 0.2 Å. They end once the next is predicted to change the energy by under 0.02 eV, or 0.06 after the last that is allowed, and that change is added. A saddle whose first forces reach 0.15 eV/Å (rms) is also tested by a step off it.", "The values leave out spin–orbit coupling.", "The remaining notes are on the crystal's structure and ground state.", "The gap in r²SCAN is typically 20 to 30% too narrow, by our tests."], "caution": "Some of these results are doubtful; see the notes after them.", "structure": {"cell": {"a": 5.114, "b": 5.181, "c": 5.296, "beta": 99.49}, "sites": [["Hf", "4e", 0.2238, 0.0419, 0.2919], ["O", "4e", 0.0521, 0.7424, 0.5214], ["O", "4e", 0.4302, 0.1665, 0.6558]], "relaxed_in": "r²SCAN", "starting_structure": "a measured one from the Crystallography Open Database"}, "values": {"barrier_eV": 0.78, "path_crosses_the_crystal": "along c", "hops_calculated_in_DFT": [{"between": "O2 and O2", "length_Å": 2.79, "direction": "in the bc plane", "saddle_above_the_lowest_form_eV": 0.78}], "neighbours_of_the_moving_ion": {"at_the_limiting_saddle": "2 Hf at 2.05 to 2.18 Å, 1 more Hf at 2.63 Å and 6 O at 2.64 to 2.99 Å", "nearest_other_atom_there": "Hf at 2.94 Å", "nearest_Hf_there_had_they_not_moved": "1.94 to 2.35 Å", "nearest_Hf_when_it_is_on_its_lattice_site": "3 at 2.04 to 2.14 Å"}, "by_the_learned_potential_alone": {"barrier_without_size_correction_eV": 0.78, "energies_along_the_limiting_hop_without_size_correction_eV": [0.0, 0.17, 0.58, 0.78, 0.67, 0.35, 0.0], "limiting_hop_bows_by_Å": 0.4}}, "ground_state": {"method": "r²SCAN", "program": "dft", "energy_above_hull_meV_per_atom": 0, "magnetic_order": "none"}, "notes_on_the_results": {"notes": ["As the potential relaxes it in this supercell, without DFT, the vacancy is lowest at O2. It is 0.81 eV higher at O1.", "The barrier isn't corrected for the strain between the defect and its periodic copies, which is often worth 0.1 eV. The potential's correction, from a cell of 288 atoms (14.9 Å), wasn't applied, since its energies, on structures that it relaxed and DFT didn't, shift there against each other by up to 0.14 eV, which for an anion's vacancy may come from a change of its charge in the potential, and not from strain. By a sum over point charges, the charge's interaction with its copies makes the barrier too high by about 0.5 eV divided by the static permittivity, which wasn't calculated.", "On the potential's vacancy and saddle, r²SCAN found forces of 0.12 eV/Å (rms). Relaxing them in r²SCAN moved atoms by up to 0.04 Å. That took 1 step for the vacancy and 1 step for the saddle.", "By the potential alone, on structures that it relaxed and with its size corrections, joining hops into one network in the bc plane takes 0.26 eV more than its own easiest path.", "Joining hops into one network in all three directions takes 1.15 eV, by a calculation that rests partly on structures which only the potential relaxed.", "In the supercell the potential has 0.78 eV for the saddle that limits its own easiest path, and on the same structures, with no atom moved, a second potential, PET-OMat, has 0.81 eV.", "The search follows a limited number of forms and hops, and can miss a lower path. Of 15 candidate hops, 9 were followed to a saddle."]}, "run_times": {"this_property": ["The learned potential PET-MAD, relaxations and nudged elastic bands for a vacancy's hops (71 atoms, at least 9 paths, minima and saddles relaxed again with 287 atoms): 4.9 min on 16 vCPUs (AMD EPYC).", "The learned potential PET-MAD, finite-difference Hessian to precondition DFT's steps, 2 runs (71 atoms): 69 to 72 s each on 4 vCPUs (AMD EPYC).", "r²SCAN single point, 4 runs (71 atoms, 1 k-point, charged cell): 42 to 60 s each on 4 vCPUs, summing to 3.4 min.", "Together these used 1.7 vCPU-hours."]}}